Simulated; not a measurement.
{"formula": "KMnAuS2", "space_group": "Cmme", "property": "effective masses", "method": {"name": "r²SCAN+rVV10 without spin–orbit coupling or phonons, as the bare bands' conductivity masses, averaged over each edge's carriers at 300 K", "program": "The DFT code and BoltzTraP2 26.3.1", "known_error": "We have no test on magnets, whose masses depend strongly on the functional."}, "notes": ["A carrier's mass is the harmonic mean over directions.", "The distance to the next band is the least at one k-point, among the states within 0.1 eV of the edge.", "Spin–orbit coupling on its heavy atoms can change the masses markedly.", "The moments are held in their order, which a real crystal may have lost at 300 K. Another order, even of nearly the same energy, can halve or double a heavy mass.", "Coordinates of k are in the reciprocal axes of the conventional cell.", "The remaining notes are on the crystal's structure and ground state.", "Without a U, the gap in r²SCAN+rVV10 of a compound with moments on an open d shell can be several times too narrow.", "r²SCAN+rVV10 can choose the wrong magnetic order, or give one to a crystal that really has none."], "caution": "Some of these results are doubtful; see the notes after them.", "structure": {"cell": {"a": 5.982, "b": 13.394, "c": 5.694}, "sites": [["K", "4g", 0, 0.25, 0.2742], ["Mn", "4a", 0.25, 0, 0], ["Au", "4d", 0, 0, 0.5], ["S", "8m", 0, 0.116, 0.8032]], "relaxed_in": "r²SCAN+rVV10", "starting_structure": "a calculated one from the Alexandria database"}, "values": {"electron_mass_mₑ": 0.59, "electron_masses_by_direction_mₑ": {"along c": 0.45, "along a": 0.59, "along b": 0.85}, "electron_density_of_states_mass_mₑ": 0.57, "effective_density_of_conduction_states_at_300_K_per_cm3": 1.1e+19, "conduction_bottom_at": "zone-boundary point k = (0, 1, 0)", "distance_to_the_next_conduction_band_of_its_spin_eV": 0.25, "hole_mass_mₑ": 2.0, "hole_masses_by_direction_mₑ": {"along c": 1.1, "along a": 1.9, "along b": 12}, "hole_density_of_states_mass_mₑ": 3.6, "effective_density_of_valence_states_at_300_K_per_cm3": 1.7e+20, "valence_top_at": "near k = (0.56, 0.01, 0.5)", "distance_to_the_next_valence_band_of_its_spin_eV": 0.7}, "ground_state": {"method": "r²SCAN+rVV10", "program": "dft", "energy_above_hull_meV_per_atom": 0, "magnetic_order": "antiferromagnetic"}, "notes_on_the_results": {"notes": ["HSE06 puts the valence top at Γ, so the holes' masses may differ from these.", "The remaining notes are on the crystal's structure and ground state.", "The crystal's relaxation moved far from the starting structure.", "The crystal's relaxation began in space group P2/c with 10 atoms in the primitive cell, and ended within 0.03 Å of the higher symmetry of space group Cmme."]}, "run_times": {"this_property": ["r²SCAN+rVV10 single point with band energies, 7 runs (10 atoms, 200 k-points, spin-polarised): from 16 s (bands at 1 k-point) to 62 s (bands at 262 k-points) on 16 vCPUs (Intel Xeon), summing to 5.0 min.", "BoltzTraP2, band interpolation and Boltzmann transport (10 atoms, 8 bands, 627 irreducible k-points): 40 s on 4 vCPUs (AMD EPYC).", "Together these used 83 vCPU-minutes."]}}